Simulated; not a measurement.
{"material": "PbSnO₃/LaScO₃ on KNbO₃(001)", "family": "junctions of perovskite oxides", "design": {"substrate": "KNbO3", "face": "001", "first": "PbSnO3", "second": "LaScO3"}, "junction": "PbSnO₃/LaScO₃ on KNbO₃(001)", "structure": "perovskite", "substrate": "KNbO₃", "face": "(001)", "method": {"program": "dft", "version": "0.2.0 for most permittivities and relaxations of superlattices", "settings": "PAW at 520 eV. Each layer is relaxed in r²SCAN as a strained bulk crystal. Its band edges are those of a dielectric-dependent hybrid, which is PBE0 with its share of exact exchange set once to the inverse of the layer's electronic permittivity in r²SCAN. r²SCAN adds the shifts from a finer k-mesh and from spin–orbit coupling. The potentials at the atoms of an r²SCAN superlattice line up the two layers, whose middles are held while the interfaces relax, and the barriers are the mean of its two interfaces'."}, "check_against_measurements": {"summary": "The barrier for holes was compared with five measured junctions (Schafranek et al., 2011; Treske et al., 2015; Baniecki et al., 2017; Kim et al., 2019; Hoffmann et al., 2026), which are too few for a verdict. Two of the five are photoemission values that their authors think 0.3 and 0.4 eV too small, and two more junctions were left out since laboratories disagree. Its mean error was 0.58 eV in a value, more than the measured values' mean size of 0.34 eV, and 0.43 eV in a change between two junctions, which beats predicting no change (0.73 eV) only through one of the five. Two barriers calculated as 1.1 eV were measured as 0.16 and 0.30 eV, and one calculated as −0.54 eV as 0.15 eV. HSE06, which hadn't been chosen beforehand, did better on the same five, with 0.37 eV in a value and 0.16 eV in a change. The barrier for electrons did worse than predicting no change, with a mean error of 1.2 eV on six junctions, whose values were derived from valence offsets and gaps, or from tunnelling fits that their authors call underestimates (Kim et al., 2017 and 2019; Cho et al., 2021). Alloys and the gaps are unchecked.", "properties": {"barrier for holes": {"bar": "missed, with too few cases, an error in a change of 0.43 eV, against a bar of 0.35 and 0.73 for predicting no change, and an error in a value of 0.58 eV, against a bar of 0.17", "least_change_taken_as_resolved": "0.75 eV"}}, "failed": {"barrier for electrons": "an error in a change of 0.83 eV, against a bar of 0.13 and 0.27 for predicting no change"}}, "warnings": "An alloy is one small ordered cell, the interfaces are undoped, and the atoms don't vibrate. Whether a layer could be grown, or would relax its strain, separate or take another structure, is untested. Each bulk layer keeps a centre of inversion, so a ferroelectric is calculated unpolarised. The superlattice's free planes can polarise. In five junctions with a titanate, barring their moves in the plane changed the r²SCAN line-up by up to 0.05 eV. Relaxed in the DFT code's r²SCAN, eleven alloys' lattice constants lay from 0.1% below to 0.8% above the interpolated ones, so an alloy's strains can be out by that much. Two B cations in equal amounts are in rock-salt order, whose gap may be far from a random alloy's. The layers share an AO plane at one interface and a BO₂ plane at the other, and the barriers are the mean of the two. Those planes leave no charge even where the cations' valences differ, so any electron gas is left out.", "definitions": "The barrier for electrons is the second layer's conduction edge less the first's, and that for holes is the first's valence edge less the second's. Of the four methods, the last is the result, and the only one that the check against measurements speaks of. The substrate only sets the lattice in the plane. Strain is positive under tension, against a lattice that in an alloy is interpolated linearly between calculated ones.", "barriers_from_the_first_layer_into_the_second_eV": {"r²SCAN": {"electrons": 2.038, "holes": 0.08}, "HSE06": {"electrons": 2.525, "holes": 0.246}, "dielectric-dependent hybrid": {"electrons": 2.606, "holes": 0.399}, "that hybrid with spin–orbit coupling": {"electrons": 2.638, "holes": 0.38}}, "calculated_alignment": "straddling (type I)", "layers": [{"material": "PbSnO₃", "is_an_ordered_model_of_an_alloy": false, "strains_along_the_cell_vectors_in_the_plane_percent": [-1.86, -1.86], "principal_strains_in_the_plane_percent": [-1.86, -1.86], "strain_along_the_growth_percent": 2.3, "mean_bonds_A": {"Sn–O": 2.057}, "mean_B_O_B_angles_degrees": {"in the plane": 157.2, "across the plane": 167.8}, "electronic_permittivity_r2scan": 5.57, "share_of_exact_exchange": 0.18, "orbitals_of_the_edges_r2scan": {"valence": {"O 2p": 0.757, "Pb 6s": 0.225, "Pb 6p": 0.008}, "conduction": {"O 2s": 0.135, "O 2p": 0.244, "Sn 5s": 0.578, "Pb 6s": 0.041}}, "gap_eV": {"r²SCAN": 2.357, "HSE06": 3.04, "dielectric-dependent hybrid": 3.193, "that hybrid with spin–orbit coupling": 3.18}, "structure_before_relaxing_A": {"symbols": ["O", "O", "O", "O", "O", "O", "O", "O", "O", "O", "O", "O", "Sn", "Sn", "Sn", "Sn", "Pb", "Pb", "Pb", "Pb"], "cell": [[5.652, 0.0, 0.0], [0.0, 5.652, 0.0], [0.0, 0.0, 8.236159]], "positions": [[1.2717, 1.5543, -0.205916], [4.0977, 1.2717, 0.205916], [1.5543, 4.3803, -0.205916], [4.3803, 4.0977, 0.205916], [0.282584, 0.0, 2.05904], [2.543416, 2.826, 2.05904], [1.5543, 1.2717, 4.323995], [4.3803, 1.5543, 3.912164], [1.2717, 4.0977, 4.323995], [4.0977, 4.3803, 3.912164], [-0.282584, 0.0, 6.177119], [3.108584, 2.826, 6.177119], [0.0, 0.0, 0.0], [2.826, 2.826, 0.0], [0.0, 0.0, 4.118079], [2.826, 2.826, 4.118079], [2.826, 0.0, 2.05904], [0.0, 2.826, 2.05904], [2.826, 0.0, 6.177119], [0.0, 2.826, 6.177119]]}, "structure_after_relaxing_A": {"symbols": ["O", "O", "O", "O", "O", "O", "O", "O", "O", "O", "O", "O", "Sn", "Sn", "Sn", "Sn", "Pb", "Pb", "Pb", "Pb"], "cell": [[5.652, 0.0, 0.0], [0.0, 5.652, 0.0], [0.0, -0.065403, 8.330908]], "positions": [[1.137092, 1.621945, 8.226985], [3.963092, 1.138652, 0.103923], [1.688908, 4.447945, 8.226985], [4.514908, 3.964652, 0.103923], [0.222426, -0.016351, 2.082727], [2.603574, 2.809649, 2.082727], [1.688908, 1.105951, 4.269378], [4.514908, 1.654646, 4.061531], [1.137092, 3.931951, 4.269378], [3.963092, 4.480646, 4.061531], [5.429574, -0.049052, 6.248181], [3.048426, 2.776948, 6.248181], [0.0, 0.0, 0.0], [2.826, 2.826, 0.0], [0.0, -0.032702, 4.165454], [2.826, 2.793298, 4.165454], [2.763405, -0.016351, 2.082727], [0.062595, 2.809649, 2.082727], [2.888595, -0.049052, 6.248181], [-0.062595, 2.776948, 6.248181]]}}, {"material": "LaScO₃", "is_an_ordered_model_of_an_alloy": false, "strains_along_the_cell_vectors_in_the_plane_percent": [-1.41, -1.41], "principal_strains_in_the_plane_percent": [-1.41, -1.41], "strain_along_the_growth_percent": 1.09, "mean_bonds_A": {"Sc–O": 2.091}, "mean_B_O_B_angles_degrees": {"in the plane": 148.7, "across the plane": 149.5}, "electronic_permittivity_r2scan": 4.65, "share_of_exact_exchange": 0.215, "orbitals_of_the_edges_r2scan": {"valence": {"O 2p": 0.959, "La 5p": 0.011, "La 5d": 0.019, "La 4f": 0.006}, "conduction": {"O 2p": 0.025, "Sc 3d": 0.631, "La 5d": 0.106, "La 4f": 0.237}}, "gap_eV": {"r²SCAN": 4.476, "HSE06": 5.811, "dielectric-dependent hybrid": 6.198, "that hybrid with spin–orbit coupling": 6.197}, "structure_before_relaxing_A": {"symbols": ["O", "O", "O", "O", "O", "O", "O", "O", "O", "O", "O", "O", "Sc", "Sc", "Sc", "Sc", "La", "La", "La", "La"], "cell": [[5.652, 0.0, 0.0], [0.0, 5.652, 0.0], [0.0, 0.0, 8.176511]], "positions": [[1.2717, 1.5543, -0.20443], [4.0977, 1.2717, 0.20443], [1.5543, 4.3803, -0.20443], [4.3803, 4.0977, 0.20443], [0.282576, 0.0, 2.044128], [2.543424, 2.826, 2.044128], [1.2717, 1.5543, 4.292686], [4.0977, 1.2717, 3.883826], [1.5543, 4.3803, 4.292686], [4.3803, 4.0977, 3.883826], [-0.282576, 0.0, 6.132384], [3.108576, 2.826, 6.132384], [0.0, 0.0, 0.0], [2.826, 2.826, 0.0], [0.0, 0.0, 4.088256], [2.826, 2.826, 4.088256], [2.826, 0.0, 2.044128], [0.0, 2.826, 2.044128], [2.826, 0.0, 6.132384], [0.0, 2.826, 6.132384]]}, "structure_after_relaxing_A": {"symbols": ["O", "O", "O", "O", "O", "O", "O", "O", "O", "O", "O", "O", "Sc", "Sc", "Sc", "Sc", "La", "La", "La", "La"], "cell": [[5.652, 0.0, 0.0], [0.0, 5.652, 0.0], [0.0, 0.0, 8.195259]], "positions": [[1.158103, 1.67205, 7.769536], [3.984103, 1.15395, 0.425723], [1.667897, 4.49805, 7.769536], [4.493897, 3.97995, 0.425723], [0.537649, 0.154077, 2.048815], [2.288351, 2.980077, 2.048815], [1.158103, 1.67205, 4.523353], [3.984103, 1.15395, 3.671907], [1.667897, 4.49805, 4.523353], [4.493897, 3.97995, 3.671907], [5.114351, -0.154077, 6.146444], [3.363649, 2.671923, 6.146444], [-0.0, 0.0, -0.0], [2.826, 2.826, -0.0], [0.0, 0.0, 4.09763], [2.826, 2.826, 4.09763], [2.88535, -0.21777, 2.048815], [-0.05935, 2.60823, 2.048815], [2.76665, 0.21777, 6.146444], [0.05935, 3.04377, 6.146444]]}}], "superlattice": {"thicknesses_A": {"LaScO₃": 22.5, "PbSnO₃": 27.1}, "atoms_held": [1, 3, 6, 8, 11, 14, 17, 20, 23, 26, 29, 31, 34, 36, 39, 42, 45, 48, 51, 53, 56, 59, 63, 66, 70, 73, 76, 79, 82, 85, 89, 92, 95, 98, 102, 105, 108, 111, 115, 118], "structure_before_relaxing_A": {"symbols": ["O", "O", "O", "O", "O", "O", "O", "O", "O", "O", "O", "O", "O", "O", "O", "O", "O", "O", "O", "O", "O", "O", "O", "O", "O", "O", "O", "O", "O", "O", "O", "O", "O", "Sc", "Sc", "Sc", "Sc", "Sc", "Sc", "Sc", "Sc", "Sc", "Sc", "Sc", "La", "La", "La", "La", "La", "La", "La", "La", "La", "La", "La", "O", "O", "O", "O", "O", "O", "O", "O", "O", "O", "O", "O", "O", "O", "O", "O", "O", "O", "O", "O", "O", "O", "O", "O", "O", "O", "O", "O", "O", "O", "O", "O", "O", "O", "O", "O", "O", "O", "O", "Sn", "Sn", "Sn", "Sn", "Sn", "Sn", "Sn", "Sn", "Sn", "Sn", "Sn", "Sn", "Sn", "Pb", "Pb", "Pb", "Pb", "Pb", "Pb", "Pb", "Pb", "Pb", "Pb", "Pb", "Pb", "Pb"], "cell": [[5.652, 0.0, 0.0], [0.0, 5.652, 0.0], [0.0, -0.21256, 49.612413]], "positions": [[1.158103, 1.45949, 49.18669], [1.158103, 1.67205, 7.769536], [1.158103, 1.67205, 15.964795], [3.984103, 1.15395, 8.620982], [3.984103, 1.15395, 16.816241], [1.667897, 4.28549, 49.18669], [1.667897, 4.49805, 7.769536], [1.667897, 4.49805, 15.964795], [4.493897, 3.97995, 8.620982], [4.493897, 3.97995, 16.816241], [0.537649, 0.154077, 2.048815], [0.537649, 0.154077, 10.244074], [0.537649, 0.154077, 18.439333], [2.288351, 2.980077, 2.048815], [2.288351, 2.980077, 10.244074], [2.288351, 2.980077, 18.439333], [1.158103, 1.67205, 4.523353], [1.158103, 1.67205, 12.718612], [1.158103, 1.67205, 20.913871], [3.984103, 1.15395, 3.671907], [3.984103, 1.15395, 11.867166], [3.984103, 1.15395, 20.062425], [1.667897, 4.49805, 4.523353], [1.667897, 4.49805, 12.718612], [1.667897, 4.49805, 20.913871], [4.493897, 3.97995, 3.671907], [4.493897, 3.97995, 11.867166], [4.493897, 3.97995, 20.062425], [5.114351, 5.497923, 6.146444], [5.114351, 5.497923, 14.341703], [3.363649, 2.671923, 6.146444], [3.363649, 2.671923, 14.341703], [3.363649, 2.671923, 22.536962], [-0.0, -0.0, -0.0], [-0.0, -0.0, 8.195259], [-0.0, -0.0, 16.390518], [2.826, 2.826, 8.195259], [2.826, 2.826, 16.390518], [-0.0, -0.0, 4.09763], [-0.0, -0.0, 12.292889], [-0.0, -0.0, 20.488148], [2.826, 2.826, 4.09763], [2.826, 2.826, 12.292889], [2.826, 2.826, 20.488148], [2.88535, 5.43423, 2.048815], [2.88535, 5.43423, 10.244074], [2.88535, 5.43423, 18.439333], [5.59265, 2.60823, 2.048815], [5.59265, 2.60823, 10.244074], [5.59265, 2.60823, 18.439333], [2.76665, 0.21777, 6.146444], [2.76665, 0.21777, 14.341703], [0.05935, 3.04377, 6.146444], [0.05935, 3.04377, 14.341703], [0.05935, 3.04377, 22.536962], [1.137092, 1.670997, 24.515766], [1.137092, 1.605594, 32.846674], [1.137092, 1.540191, 41.177582], [3.963092, 1.122301, 24.723612], [3.963092, 1.056898, 33.05452], [3.963092, 0.991495, 41.385428], [3.963092, 1.138652, 0.103923], [1.688908, 4.496997, 24.515766], [1.688908, 4.431594, 32.846674], [1.688908, 4.366191, 41.177582], [4.514908, 3.948301, 24.723612], [4.514908, 3.882898, 33.05452], [4.514908, 3.817495, 41.385428], [4.514908, 3.964652, 0.103923], [0.222426, -0.032702, 26.702416], [0.222426, -0.098105, 35.033324], [0.222426, -0.163508, 43.364232], [2.603574, 2.793298, 26.702416], [2.603574, 2.727895, 35.033324], [2.603574, 2.662492, 43.364232], [1.688908, 1.0896, 28.889067], [1.688908, 1.024197, 37.219975], [1.688908, 0.958794, 45.550883], [4.514908, 1.638295, 28.68122], [4.514908, 1.572892, 37.012128], [4.514908, 1.507489, 45.343036], [1.137092, 3.9156, 28.889067], [1.137092, 3.850197, 37.219975], [1.137092, 3.784794, 45.550883], [3.963092, 4.464295, 28.68122], [3.963092, 4.398892, 37.012128], [3.963092, 4.333489, 45.343036], [5.429574, 0.0, 22.536962], [5.429574, -0.065403, 30.86787], [5.429574, -0.130806, 39.198778], [5.429574, -0.196209, 47.529686], [3.048426, 2.760597, 30.86787], [3.048426, 2.695194, 39.198778], [3.048426, 2.629791, 47.529686], [-0.0, -0.016351, 24.619689], [-0.0, -0.081754, 32.950597], [-0.0, -0.147157, 41.281505], [2.826, 2.809649, 24.619689], [2.826, 2.744246, 32.950597], [2.826, 2.678843, 41.281505], [2.826, 2.826, -0.0], [-0.0, -0.049053, 28.785143], [-0.0, -0.114456, 37.116051], [-0.0, -0.179859, 45.446959], [2.826, 2.776947, 28.785143], [2.826, 2.711544, 37.116051], [2.826, 2.646141, 45.446959], [2.763405, -0.032702, 26.702416], [2.763405, -0.098105, 35.033324], [2.763405, -0.163508, 43.364232], [0.062595, 2.793298, 26.702416], [0.062595, 2.727895, 35.033324], [0.062595, 2.662492, 43.364232], [2.888595, 0.0, 22.536962], [2.888595, -0.065403, 30.86787], [2.888595, -0.130806, 39.198778], [2.888595, -0.196209, 47.529686], [5.589405, 2.760597, 30.86787], [5.589405, 2.695194, 39.198778], [5.589405, 2.629791, 47.529686]]}, "structure_after_relaxing_A": {"symbols": ["O", "O", "O", "O", "O", "O", "O", "O", "O", "O", "O", "O", "O", "O", "O", "O", "O", "O", "O", "O", "O", "O", "O", "O", "O", "O", "O", "O", "O", "O", "O", "O", "O", "Sc", "Sc", "Sc", "Sc", "Sc", "Sc", "Sc", "Sc", "Sc", "Sc", "Sc", "La", "La", "La", "La", "La", "La", "La", "La", "La", "La", "La", "O", "O", "O", "O", "O", "O", "O", "O", "O", "O", "O", "O", "O", "O", "O", "O", "O", "O", "O", "O", "O", "O", "O", "O", "O", "O", "O", "O", "O", "O", "O", "O", "O", "O", "O", "O", "O", "O", "O", "Sn", "Sn", "Sn", "Sn", "Sn", "Sn", "Sn", "Sn", "Sn", "Sn", "Sn", "Sn", "Sn", "Pb", "Pb", "Pb", "Pb", "Pb", "Pb", "Pb", "Pb", "Pb", "Pb", "Pb", "Pb", "Pb"], "cell": [[5.652, 0.0, 0.0], [0.0, 5.652, 0.0], [0.0, -0.21256, 49.612413]], "positions": [[1.118629, 1.509698, 49.458337], [1.158103, 1.67205, 7.769536], [1.155134, 1.674277, 15.965726], [3.984103, 1.15395, 8.620982], [3.975482, 1.145371, 16.810372], [1.715629, 4.314778, 49.438853], [1.667897, 4.49805, 7.769536], [1.669161, 4.499606, 15.969824], [4.493897, 3.97995, 8.620982], [4.495067, 3.9793, 16.82439], [0.464827, 0.127232, 2.058987], [0.537649, 0.154077, 10.244074], [0.521706, 0.148546, 18.438081], [2.34312, 2.942702, 2.060956], [2.288351, 2.980077, 10.244074], [2.315173, 2.970054, 18.438369], [1.142105, 1.683179, 4.501824], [1.158103, 1.67205, 12.718612], [1.0502, 1.769456, 20.799965], [3.964086, 1.142513, 3.694188], [3.984103, 1.15395, 11.867166], [3.978618, 1.155147, 20.050474], [1.67691, 4.509892, 4.498744], [1.667897, 4.49805, 12.718612], [1.653777, 4.486306, 20.801918], [4.501849, 3.96325, 3.700677], [4.493897, 3.97995, 11.867166], [4.502967, 3.967398, 20.163594], [5.114266, 5.496157, 6.151545], [5.114351, 5.497923, 14.341703], [3.357573, 2.671287, 6.150452], [3.363649, 2.671923, 14.341703], [3.261884, 2.817623, 22.590548], [0.029536, -0.029341, -0.034252], [0.0, 0.0, 8.195259], [-0.005846, 0.002999, 16.390616], [2.826, 2.826, 8.195259], [2.830413, 2.821914, 16.391405], [-0.01891, -0.004386, 4.100869], [0.0, 0.0, 12.292889], [0.013162, 0.016055, 20.478613], [2.835438, 2.8277, 4.115975], [2.826, 2.826, 12.292889], [2.806047, 2.792028, 20.487017], [2.838817, 5.459848, 2.050562], [2.88535, 5.43423, 10.244074], [2.874183, 5.422763, 18.440637], [5.593893, 2.601614, 2.05395], [5.59265, 2.60823, 10.244074], [5.59955, 2.618329, 18.464578], [2.764662, 0.215751, 6.145519], [2.76665, 0.21777, 14.341703], [0.056953, 3.042701, 6.145957], [0.05935, 3.04377, 14.341703], [0.043287, 3.035676, 22.484388], [1.143316, 1.694153, 24.365561], [1.137092, 1.605594, 32.846674], [1.140595, 1.539047, 41.199498], [4.029722, 1.197691, 24.943315], [3.963092, 1.056898, 33.05452], [3.972069, 0.997084, 41.394985], [4.004936, 1.230539, 0.413452], [1.59664, 4.412543, 24.283179], [1.688908, 4.431594, 32.846674], [1.688642, 4.365092, 41.14441], [4.516854, 3.97789, 24.820578], [4.514908, 3.882898, 33.05452], [4.517833, 3.817768, 41.367784], [4.416593, 4.020747, 0.405078], [0.301658, -0.103606, 26.696752], [0.222426, -0.098105, 35.033324], [0.224586, -0.263266, 43.367793], [2.551908, 2.899205, 26.693499], [2.603574, 2.727895, 35.033324], [2.604775, 2.769561, 43.358526], [1.700476, 1.086706, 28.875127], [1.688908, 1.024197, 37.219975], [1.679792, 0.973715, 45.546477], [4.486822, 1.606386, 28.621371], [4.514908, 1.572892, 37.012128], [4.51376, 1.516261, 45.252489], [1.155773, 3.928931, 28.965667], [1.137092, 3.850197, 37.219975], [1.164261, 3.80522, 45.614495], [3.989281, 4.446866, 28.673986], [3.963092, 4.398892, 37.012128], [3.940927, 4.348053, 45.353777], [5.314896, -0.096945, 22.592045], [5.428521, 0.002692, 30.863797], [5.429574, -0.130806, 39.198778], [5.379649, -0.044704, 47.490738], [3.054214, 2.690647, 30.865067], [3.048426, 2.695194, 39.198778], [3.114093, 2.560107, 47.533155], [-0.011443, 0.019518, 24.626864], [0.0, -0.081754, 32.950597], [0.00363, -0.145388, 41.282094], [2.858096, 2.817585, 24.617553], [2.826, 2.744246, 32.950597], [2.828022, 2.677786, 41.280826], [2.79281, 2.820229, -0.009331], [0.017601, -0.049902, 28.779423], [0.0, -0.114456, 37.116051], [-0.014121, -0.182101, 45.450014], [2.819172, 2.779894, 28.777022], [2.826, 2.711544, 37.116051], [2.837424, 2.643941, 45.443026], [2.810713, -0.060546, 26.763398], [2.763405, -0.098105, 35.033324], [2.765168, -0.208407, 43.370675], [0.028555, 2.822803, 26.674578], [0.062595, 2.727895, 35.033324], [0.062919, 2.706723, 43.344692], [2.801378, 0.052289, 22.456206], [2.888584, -0.029991, 30.869076], [2.888595, -0.130806, 39.198778], [2.852031, -0.208753, 47.485061], [5.589289, 2.730919, 30.878918], [5.589405, 2.695194, 39.198778], [5.625549, 2.504782, 47.520935]]}}, "run_times": ["r²SCAN relaxation of a strained layer in the DFT code, 4 runs (20 atoms): 25 to 117 s each on 16 vCPUs (AMD EPYC, Intel Xeon).", "r²SCAN bands and permittivity of a strained layer in the DFT code, 2 runs (20 atoms): 100 to 120 s each on 16 vCPUs (Intel Xeon).", "r²SCAN, HSE06, dielectric-dependent hybrid and spin–orbit levels of a strained layer in the DFT code, 2 runs (20 atoms): 157 to 204 s each on 16 vCPUs (AMD EPYC, Intel Xeon).", "r²SCAN relaxation of the superlattice (120 atoms): 189 s on 16 vCPUs (AMD EPYC)."]}